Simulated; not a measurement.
{"formula": "AcScPuO6", "space_group": "P-31c", "property": "electric field gradients and quadrupole couplings", "method": {"name": "r²SCAN+U (U = 1 eV on Pu)", "program": "dft", "known_error": "In our tests on 74 crystals, none a known magnet or with a U, 83 quadrupole couplings lay typically 10% from the measured ones, but small ones can be far off, and in four salts with nearly degenerate d orbitals Fe's Mössbauer splittings were mostly 1.6 to 3 times too large."}, "notes": ["The gradients are for atoms at rest. Vzz is the tensor's principal value of largest size. A coupling is the size of eQVzz/h, for the isotope's tabulated quadrupole moment Q (Stone, IAEA, INDC(NDS)-0833, 2021).", "Spin–orbit coupling is left out, which can move the gradients at and beside Pu. In our tests it moved some heavy elements' by next to nothing, and Bi's in Bi₂Se₃ by over half.", "We haven't compared a gradient at Ac with measurement, so the known error doesn't cover it.", "The gradients are those of the magnetic state, whose order, uneven filling of the orbitals or slight distortion can give a site a gradient or an asymmetry that the structure's symmetry forbids. Where it makes a site's atoms differ, the largest is given. An NQR line leaves out the hyperfine field of that order, which would split it.", "The remaining notes are on the crystal's structure and ground state.", "With spin–orbit coupling a gap in r²SCAN+U is usually too narrow, so it needn't be nearer the real one than the gap without.", "r²SCAN+U can choose the wrong magnetic order, or give one to a crystal that really has none."], "caution": "The crystal's structure or ground state is in some doubt; see the notes after the results.", "structure": {"cell": {"a": 5.551, "c": 10.563}, "sites": [["Sc", "2c", "1/3", "2/3", 0.25], ["Ac", "2b", 0, 0, 0], ["Pu", "2d", "2/3", "1/3", 0.25], ["O", "12i", 0.0067, 0.3722, 0.6438]], "relaxed_in": "r²SCAN+U (U = 1 eV on Pu)", "starting_structure": "a calculated one from the Alexandria database"}, "values": {"sites": {"Sc": {"Vzz_1e21_V_per_m2": 1.29, "asymmetry": 0.0, "Vzz_axis": "along c", "isotope": "45Sc", "quadrupole_coupling_size_MHz": 6.87, "highest_NQR_line_MHz": 1.47}, "Ac": {"Vzz_1e21_V_per_m2": -8.92, "asymmetry": 0.0}, "Pu": {"Vzz_1e21_V_per_m2": null}, "O": {"Vzz_1e21_V_per_m2": 3.3, "asymmetry": 0.4, "isotope": "17O", "quadrupole_coupling_size_MHz": 2.04, "highest_NQR_line_MHz": 0.594}}}, "ground_state": {"method": "r²SCAN+U", "program": "dft", "energy_above_hull_meV_per_atom": 65, "magnetic_order": "ferromagnetic", "kind_of_order_is_decided_in_this_method": false}, "notes_on_the_results": {"notes": ["In 10²¹ V/m², Vzz comes out as +36.2 (asymmetry 0.00) at Pu. That isn't given as a value, since the f shell may be partly filled, and this calculation can't be relied on for which of its orbitals are filled.", "The remaining notes are on the crystal's structure and ground state.", "The ground state's moments on plutonium are the spins alone, without the orbital moments that spin–orbit coupling brings. The real moments on plutonium, and their order, may be quite different, or they may vanish.", "The magnetic order is undecided, since the lowest states are too close to rank with confidence.", "The gap depends on the order: in r²SCAN+U and on the same k-points, another state, with opposed spins and no net moment, has a gap that is 0.07 eV wider.", "The electrons with a U may settle in several states, and this is the lowest that a search found in this cell."]}, "run_times": {"this_property": ["r²SCAN+U single point with electric field gradients (18 atoms, 196 k-points, spin-polarised): 30 s on 16 vCPUs (Intel Xeon)."]}}